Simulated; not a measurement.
{"series": "On MnCl₂(10-14), one Mn atom takes one C₂H₅ after another", "what_changes": "their number", "about": "These values are gathered from the members' own records, and the series may have further members that aren't given here. A pair of members is compared in the methods that have both. The methods disagree on it if two put it in opposite orders, each by more than any stated margin, and it's otherwise too close to tell if one is within that margin. Signs are counted likewise. A percentage is null where the mean size is within the margin. Agreement between methods doesn't show that they're right.", "quantities": [{"quantity": "the energy to take up the last ligand from its acid, in eV", "methods_and_checks": ["A model of a step in thermal atomic layer etching. Materials and reagents are varied systematically, so this pair needn't be a known or workable etch. Each value is the energy of its equation's right side less the left, so a large positive one is a very unfavourable step. What isn't in square brackets is a gas. Each gas is the one written molecule, though some would condense or form dimers, as those of Al and Ga do strongly. Plane-wave PAW DFT, with no zero-point terms. Learned potentials proposed the structures, r²SCAN+rVV10 converged them, and any other method is a single point on those. RPBE has no dispersion term, so can put a state that dispersion binds, as it does a large adsorbed molecule, far too high. This sort missed our check against the temperatures at which chlorosilanes and TiCl₄ begin to etch fluoride powders, which tests only an order. Over 17 cases, the energy of an atom's whole removal from one flat face in r²SCAN+rVV10 put 28 of 38 like pairs (74%) in the measured order, where the mark was 75% and chance gives 50%. Those cases rest on seven slabs, and no other ligand or sort of surface was tested. With two or more ligands on the atom, one search alone can miss a far lower form. "], "members": [{"member": "1", "note": "[surface] + C₂H₆ → [Mn with 1 C₂H₅] + HCl.", "r²SCAN+rVV10": 2.74, "HSE06-D3(BJ)": 2.71, "rev-vdW-DF2": 2.58, "RPBE": 2.72, "ωB97M-V": 2.7}, {"member": "2", "note": "[Mn with 1 C₂H₅] + C₂H₆ → [Mn with 2 C₂H₅] + HCl.", "r²SCAN+rVV10": 2.69, "HSE06-D3(BJ)": 2.7, "rev-vdW-DF2": 2.52, "RPBE": 2.74, "ωB97M-V": 2.73}], "agreement": {"margin": 0.03, "all methods but RPBE": {"on_each_member's_sign": {"agree": 2, "disagree": 0}, "on_each_pair's_order": {"agree": 0, "disagree": 0, "too_close_to_tell": 1}}, "all methods": {"on_each_member's_sign": {"agree": 2, "disagree": 0}, "on_each_pair's_order": {"agree": 0, "disagree": 0, "too_close_to_tell": 1}}, "HSE06-D3(BJ) against r²SCAN+rVV10": {"on_each_member's_sign": {"agree": 2, "disagree": 0}, "on_each_pair's_order": {"agree": 0, "disagree": 0, "too_close_to_tell": 1}, "mean_difference": -0.01, "mean_absolute_difference_as_percent_of_the_mean_size": 0.7, "mean_absolute_difference_in_changes_between_members_as_percent_of_their_mean_size": 80.0}, "rev-vdW-DF2 against r²SCAN+rVV10": {"on_each_member's_sign": {"agree": 2, "disagree": 0}, "on_each_pair's_order": {"agree": 1, "disagree": 0}, "mean_difference": -0.165, "mean_absolute_difference_as_percent_of_the_mean_size": 6.1, "mean_absolute_difference_in_changes_between_members_as_percent_of_their_mean_size": 20.0}, "ωB97M-V against r²SCAN+rVV10": {"on_each_member's_sign": {"agree": 2, "disagree": 0}, "on_each_pair's_order": {"agree": 0, "disagree": 0, "too_close_to_tell": 1}, "mean_difference": 0.0, "mean_absolute_difference_as_percent_of_the_mean_size": 1.5, "mean_absolute_difference_in_changes_between_members_as_percent_of_their_mean_size": 160.0}, "RPBE against r²SCAN+rVV10": {"on_each_member's_sign": {"agree": 2, "disagree": 0}, "on_each_pair's_order": {"agree": 0, "disagree": 0, "too_close_to_tell": 1}, "mean_difference": 0.015, "mean_absolute_difference_as_percent_of_the_mean_size": 1.3, "mean_absolute_difference_in_changes_between_members_as_percent_of_their_mean_size": 140.0}}}, {"quantity": "the energy for the atom to leave with its ligands, in eV", "methods_and_checks": ["A model of a step in thermal atomic layer etching. Materials and reagents are varied systematically, so this pair needn't be a known or workable etch. Each value is the energy of its equation's right side less the left, so a large positive one is a very unfavourable step. What isn't in square brackets is a gas. Each gas is the one written molecule, though some would condense or form dimers, as those of Al and Ga do strongly. Plane-wave PAW DFT, with no zero-point terms. Learned potentials proposed the structures, r²SCAN+rVV10 converged them, and any other method is a single point on those. RPBE has no dispersion term, so can put a state that dispersion binds, as it does a large adsorbed molecule, far too high. This sort missed our check against the temperatures at which chlorosilanes and TiCl₄ begin to etch fluoride powders, which tests only an order. Over 17 cases, the energy of an atom's whole removal from one flat face in r²SCAN+rVV10 put 28 of 38 like pairs (74%) in the measured order, where the mark was 75% and chance gives 50%. Those cases rest on seven slabs, and no other ligand or sort of surface was tested. With two or more ligands on the atom, one search alone can miss a far lower form. "], "members": [{"member": "1", "note": "[Mn with 1 C₂H₅] → [vacancy] + MnCl(C₂H₅).", "r²SCAN+rVV10": 2.28, "HSE06-D3(BJ)": 2.47, "rev-vdW-DF2": 1.84, "RPBE": 0.47, "ωB97M-V": 2.59}, {"member": "2", "note": "[Mn with 2 C₂H₅] → [vacancy] + Mn(C₂H₅)₂.", "r²SCAN+rVV10": 2.09, "HSE06-D3(BJ)": 2.24, "rev-vdW-DF2": 1.68, "RPBE": 0.13, "ωB97M-V": 2.34}], "agreement": {"margin": 0.03, "all methods but RPBE": {"on_each_member's_sign": {"agree": 2, "disagree": 0}, "on_each_pair's_order": {"agree": 1, "disagree": 0}}, "all methods": {"on_each_member's_sign": {"agree": 2, "disagree": 0}, "on_each_pair's_order": {"agree": 1, "disagree": 0}}, "HSE06-D3(BJ) against r²SCAN+rVV10": {"on_each_member's_sign": {"agree": 2, "disagree": 0}, "on_each_pair's_order": {"agree": 1, "disagree": 0}, "mean_difference": 0.17, "mean_absolute_difference_as_percent_of_the_mean_size": 7.8, "mean_absolute_difference_in_changes_between_members_as_percent_of_their_mean_size": 21.1}, "rev-vdW-DF2 against r²SCAN+rVV10": {"on_each_member's_sign": {"agree": 2, "disagree": 0}, "on_each_pair's_order": {"agree": 1, "disagree": 0}, "mean_difference": -0.425, "mean_absolute_difference_as_percent_of_the_mean_size": 19.5, "mean_absolute_difference_in_changes_between_members_as_percent_of_their_mean_size": 15.8}, "ωB97M-V against r²SCAN+rVV10": {"on_each_member's_sign": {"agree": 2, "disagree": 0}, "on_each_pair's_order": {"agree": 1, "disagree": 0}, "mean_difference": 0.28, "mean_absolute_difference_as_percent_of_the_mean_size": 12.8, "mean_absolute_difference_in_changes_between_members_as_percent_of_their_mean_size": 31.6}, "RPBE against r²SCAN+rVV10": {"on_each_member's_sign": {"agree": 2, "disagree": 0}, "on_each_pair's_order": {"agree": 1, "disagree": 0}, "mean_difference": -1.88, "mean_absolute_difference_as_percent_of_the_mean_size": 86.3, "mean_absolute_difference_in_changes_between_members_as_percent_of_their_mean_size": 78.9}}}, {"quantity": "the energy of the whole removal from this site, in eV", "methods_and_checks": ["A model of a step in thermal atomic layer etching. Materials and reagents are varied systematically, so this pair needn't be a known or workable etch. Each value is the energy of its equation's right side less the left, so a large positive one is a very unfavourable step. What isn't in square brackets is a gas. Each gas is the one written molecule, though some would condense or form dimers, as those of Al and Ga do strongly. Plane-wave PAW DFT, with no zero-point terms. Learned potentials proposed the structures, r²SCAN+rVV10 converged them, and any other method is a single point on those. RPBE has no dispersion term, so can put a state that dispersion binds, as it does a large adsorbed molecule, far too high. This sort missed our check against the temperatures at which chlorosilanes and TiCl₄ begin to etch fluoride powders, which tests only an order. Over 17 cases, the energy of an atom's whole removal from one flat face in r²SCAN+rVV10 put 28 of 38 like pairs (74%) in the measured order, where the mark was 75% and chance gives 50%. Those cases rest on seven slabs, and no other ligand or sort of surface was tested. With two or more ligands on the atom, one search alone can miss a far lower form. "], "members": [{"member": "1", "note": "[surface] + C₂H₆ → [vacancy] + MnCl(C₂H₅) + HCl.", "r²SCAN+rVV10": 5.02, "HSE06-D3(BJ)": 5.18, "rev-vdW-DF2": 4.43, "RPBE": 3.19, "ωB97M-V": 5.29}, {"member": "2", "note": "[surface] + 2 C₂H₆ → [vacancy] + Mn(C₂H₅)₂ + 2 HCl.", "r²SCAN+rVV10": 7.52, "HSE06-D3(BJ)": 7.65, "rev-vdW-DF2": 6.79, "RPBE": 5.59, "ωB97M-V": 7.76}], "agreement": {"margin": 0.03, "all methods but RPBE": {"on_each_member's_sign": {"agree": 2, "disagree": 0}, "on_each_pair's_order": {"agree": 1, "disagree": 0}}, "all methods": {"on_each_member's_sign": {"agree": 2, "disagree": 0}, "on_each_pair's_order": {"agree": 1, "disagree": 0}}, "HSE06-D3(BJ) against r²SCAN+rVV10": {"on_each_member's_sign": {"agree": 2, "disagree": 0}, "on_each_pair's_order": {"agree": 1, "disagree": 0}, "mean_difference": 0.145, "mean_absolute_difference_as_percent_of_the_mean_size": 2.3, "mean_absolute_difference_in_changes_between_members_as_percent_of_their_mean_size": 1.2}, "rev-vdW-DF2 against r²SCAN+rVV10": {"on_each_member's_sign": {"agree": 2, "disagree": 0}, "on_each_pair's_order": {"agree": 1, "disagree": 0}, "mean_difference": -0.66, "mean_absolute_difference_as_percent_of_the_mean_size": 10.5, "mean_absolute_difference_in_changes_between_members_as_percent_of_their_mean_size": 5.6}, "ωB97M-V against r²SCAN+rVV10": {"on_each_member's_sign": {"agree": 2, "disagree": 0}, "on_each_pair's_order": {"agree": 1, "disagree": 0}, "mean_difference": 0.255, "mean_absolute_difference_as_percent_of_the_mean_size": 4.1, "mean_absolute_difference_in_changes_between_members_as_percent_of_their_mean_size": 1.2}, "RPBE against r²SCAN+rVV10": {"on_each_member's_sign": {"agree": 2, "disagree": 0}, "on_each_pair's_order": {"agree": 1, "disagree": 0}, "mean_difference": -1.88, "mean_absolute_difference_as_percent_of_the_mean_size": 30.0, "mean_absolute_difference_in_changes_between_members_as_percent_of_their_mean_size": 4.0}}}, {"quantity": "the energy of the whole removal from the bulk crystal, in eV", "methods_and_checks": ["A model of a step in thermal atomic layer etching. Materials and reagents are varied systematically, so this pair needn't be a known or workable etch. Each value is the energy of its equation's right side less the left, so a large positive one is a very unfavourable step. What isn't in square brackets is a gas. Each gas is the one written molecule, though some would condense or form dimers, as those of Al and Ga do strongly. Plane-wave PAW DFT, with no zero-point terms. Learned potentials proposed the structures, r²SCAN+rVV10 converged them, and any other method is a single point on those. RPBE has no dispersion term, so can put a state that dispersion binds, as it does a large adsorbed molecule, far too high. This sort missed our check against the temperatures at which chlorosilanes and TiCl₄ begin to etch fluoride powders, which tests only an order. Over 17 cases, the energy of an atom's whole removal from one flat face in r²SCAN+rVV10 put 28 of 38 like pairs (74%) in the measured order, where the mark was 75% and chance gives 50%. Those cases rest on seven slabs, and no other ligand or sort of surface was tested. With two or more ligands on the atom, one search alone can miss a far lower form. "], "members": [{"member": "1", "note": "[Mn's share of the crystal] + C₂H₆ → MnCl(C₂H₅) + HCl.", "r²SCAN+rVV10": 4.5, "HSE06-D3(BJ)": 4.58, "rev-vdW-DF2": 4.01, "RPBE": 2.98, "ωB97M-V": 4.67}, {"member": "2", "note": "[Mn's share of the crystal] + 2 C₂H₆ → Mn(C₂H₅)₂ + 2 HCl.", "r²SCAN+rVV10": 7.0, "HSE06-D3(BJ)": 7.05, "rev-vdW-DF2": 6.37, "RPBE": 5.38, "ωB97M-V": 7.14}], "agreement": {"margin": 0.03, "all methods but RPBE": {"on_each_member's_sign": {"agree": 2, "disagree": 0}, "on_each_pair's_order": {"agree": 1, "disagree": 0}}, "all methods": {"on_each_member's_sign": {"agree": 2, "disagree": 0}, "on_each_pair's_order": {"agree": 1, "disagree": 0}}, "HSE06-D3(BJ) against r²SCAN+rVV10": {"on_each_member's_sign": {"agree": 2, "disagree": 0}, "on_each_pair's_order": {"agree": 1, "disagree": 0}, "mean_difference": 0.065, "mean_absolute_difference_as_percent_of_the_mean_size": 1.1, "mean_absolute_difference_in_changes_between_members_as_percent_of_their_mean_size": 1.2}, "rev-vdW-DF2 against r²SCAN+rVV10": {"on_each_member's_sign": {"agree": 2, "disagree": 0}, "on_each_pair's_order": {"agree": 1, "disagree": 0}, "mean_difference": -0.56, "mean_absolute_difference_as_percent_of_the_mean_size": 9.7, "mean_absolute_difference_in_changes_between_members_as_percent_of_their_mean_size": 5.6}, "ωB97M-V against r²SCAN+rVV10": {"on_each_member's_sign": {"agree": 2, "disagree": 0}, "on_each_pair's_order": {"agree": 1, "disagree": 0}, "mean_difference": 0.155, "mean_absolute_difference_as_percent_of_the_mean_size": 2.7, "mean_absolute_difference_in_changes_between_members_as_percent_of_their_mean_size": 1.2}, "RPBE against r²SCAN+rVV10": {"on_each_member's_sign": {"agree": 2, "disagree": 0}, "on_each_pair's_order": {"agree": 1, "disagree": 0}, "mean_difference": -1.57, "mean_absolute_difference_as_percent_of_the_mean_size": 27.3, "mean_absolute_difference_in_changes_between_members_as_percent_of_their_mean_size": 4.0}}}]}